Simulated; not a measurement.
{"series": "The ions of W(CO)L (L neutral), in the gas", "what_changes": "the ligand L", "about": "These values are gathered from the members' own records, and the series may have further members that aren't given here. A pair of members is compared in the methods that have both. The methods disagree on it if two put it in opposite orders, each by more than any stated margin, and it's otherwise too close to tell if one is within that margin. Signs are counted likewise. A percentage is null where the mean size is within the margin. Agreement between methods doesn't show that they're right.", "quantities": [{"quantity": "the vertical ionisation energy, in eV", "methods_and_checks": ["Single points in PySCF, in a triple-zeta basis with diffuse functions (quadruple zeta for CCSD(T)), on ωB97X-D3(BJ) structures, with a shared spin–orbit shift and, unless the value is vertical, zero-point energy. A member may never have been made. The check that follows covers only the members that are marked as within it. On 24 measured vertical ionisation energies of transition metals' compounds (d⁰ and d¹⁰ halides and oxides, metallocenes and two carbonyls), ωB97M-V is off by a mean of 0.22 eV (2.3%), which passes the limit of 5% that was set beforehand, as do its trends."], "members": [{"member": "W(CO)2 (L = CO, carbonyl)", "ωB97M-V": 7.41, "PBE0-D3(BJ)": 7.59, "r²SCAN-D4": 7.68, "B2GP-PLYP-D3(BJ)": 7.72, "CCSD(T)": 7.58}, {"member": "W(CO)(NO) (L = NO, nitrosyl)", "note": "In the reference determinant of CCSD(T), W(CO)(NO)⁺ at the neutral's structure is a mixture of spins (⟨S²⟩ is 2.34, against 2.00 for a pure triplet), which makes CCSD(T) and B2GP-PLYP-D3(BJ) less sure. In the reference determinant of CCSD(T), W(CO)(NO) is a mixture of spins (⟨S²⟩ is 0.97, against 0.75 for a pure doublet), which makes CCSD(T) and B2GP-PLYP-D3(BJ) less sure.", "ωB97M-V": 7.38, "PBE0-D3(BJ)": 7.52, "r²SCAN-D4": 7.55, "B2GP-PLYP-D3(BJ)": 7.57, "CCSD(T)": 7.6}, {"member": "W(CO)(N2) (L = N2, dinitrogen)", "note": "The methods disagree on the spin of W(CO)(N2): the triplet is lower in B2GP-PLYP-D3(BJ), by up to 0.25 eV. The relaxed W(CO)(N2) is taken as the quintet in every method.", "ωB97M-V": 6.54, "PBE0-D3(BJ)": 6.93, "r²SCAN-D4": 7.11, "B2GP-PLYP-D3(BJ)": 6.63, "CCSD(T)": 6.64}, {"member": "W(CO)(PH3) (L = PH3, phosphine)", "ωB97M-V": 6.58, "PBE0-D3(BJ)": 6.71, "r²SCAN-D4": 6.79, "B2GP-PLYP-D3(BJ)": 6.8, "CCSD(T)": 6.78}, {"member": "W(CO)(NH3) (L = NH3, ammine)", "ωB97M-V": 5.9, "PBE0-D3(BJ)": 5.64, "r²SCAN-D4": 5.56, "B2GP-PLYP-D3(BJ)": 5.84, "CCSD(T)": 5.81}], "agreement": {"margin": 0.05, "all methods": {"on_each_member's_sign": {"agree": 5, "disagree": 0}, "on_each_pair's_order": {"agree": 8, "disagree": 1, "too_close_to_tell": 1}}, "PBE0-D3(BJ) against ωB97M-V": {"on_each_member's_sign": {"agree": 5, "disagree": 0}, "on_each_pair's_order": {"agree": 8, "disagree": 0, "too_close_to_tell": 2}, "mean_difference": 0.116, "mean_absolute_difference_as_percent_of_the_mean_size": 3.3, "mean_absolute_difference_in_changes_between_members_as_percent_of_their_mean_size": 35.0}, "r²SCAN-D4 against ωB97M-V": {"on_each_member's_sign": {"agree": 5, "disagree": 0}, "on_each_pair's_order": {"agree": 8, "disagree": 0, "too_close_to_tell": 2}, "mean_difference": 0.176, "mean_absolute_difference_as_percent_of_the_mean_size": 4.6, "mean_absolute_difference_in_changes_between_members_as_percent_of_their_mean_size": 49.7}, "B2GP-PLYP-D3(BJ) against ωB97M-V": {"on_each_member's_sign": {"agree": 5, "disagree": 0}, "on_each_pair's_order": {"agree": 8, "disagree": 0, "too_close_to_tell": 2}, "mean_difference": 0.15, "mean_absolute_difference_as_percent_of_the_mean_size": 2.6, "mean_absolute_difference_in_changes_between_members_as_percent_of_their_mean_size": 22.5}, "CCSD(T) against ωB97M-V": {"on_each_member's_sign": {"agree": 5, "disagree": 0}, "on_each_pair's_order": {"agree": 8, "disagree": 0, "too_close_to_tell": 2}, "mean_difference": 0.12, "mean_absolute_difference_as_percent_of_the_mean_size": 2.3, "mean_absolute_difference_in_changes_between_members_as_percent_of_their_mean_size": 18.7}}}, {"quantity": "the adiabatic ionisation energy, in eV", "methods_and_checks": ["Single points in PySCF, in a triple-zeta basis with diffuse functions (quadruple zeta for CCSD(T)), on ωB97X-D3(BJ) structures, with a shared spin–orbit shift and, unless the value is vertical, zero-point energy. A member may never have been made. Each ion has the lowest form that any start reached. Other isomers weren't searched for, and may lie lower. The check that follows covers only the members that are marked as within it. On 23 measured adiabatic ionisation energies of transition metals' compounds (small oxides, carbonyls, Cp compounds and three monofluorides), ωB97M-V is off by a mean of 0.22 eV (2.9%), which passes the limit of 5% that was set beforehand, as do its trends."], "members": [{"member": "W(CO)2 (L = CO, carbonyl)", "note": "The sextet of W(CO)2⁺ lies too close to its quartet to be sure of its spin.", "ωB97M-V": 7.09, "PBE0-D3(BJ)": 7.36, "r²SCAN-D4": 7.5, "B2GP-PLYP-D3(BJ)": 7.48, "CCSD(T)": 7.34}, {"member": "W(CO)(NO) (L = NO, nitrosyl)", "note": "The methods disagree on the spin of W(CO)(NO)⁺: the singlet is lower in B2GP-PLYP-D3(BJ), by up to 0.35 eV. The relaxed W(CO)(NO)⁺ is taken as the triplet in every method. In the reference determinant of CCSD(T), W(CO)(NO) is a mixture of spins (⟨S²⟩ is 0.97, against 0.75 for a pure doublet), which makes CCSD(T) and B2GP-PLYP-D3(BJ) less sure. Its own record has more doubts.", "ωB97M-V": 7.2, "PBE0-D3(BJ)": 7.41, "r²SCAN-D4": 7.51, "B2GP-PLYP-D3(BJ)": 7.48, "CCSD(T)": 7.47}, {"member": "W(CO)(N2) (L = N2, dinitrogen)", "note": "The methods disagree on the spin of W(CO)(N2): the triplet is lower in B2GP-PLYP-D3(BJ), by up to 0.25 eV. The relaxed W(CO)(N2) is taken as the quintet in every method.", "ωB97M-V": 6.35, "PBE0-D3(BJ)": 6.82, "r²SCAN-D4": 7.07, "B2GP-PLYP-D3(BJ)": 6.49, "CCSD(T)": 6.47}, {"member": "W(CO)(PH3) (L = PH3, phosphine)", "ωB97M-V": 6.07, "PBE0-D3(BJ)": 6.35, "r²SCAN-D4": 6.52, "B2GP-PLYP-D3(BJ)": 6.47, "CCSD(T)": 6.25}, {"member": "W(CO)(NH3) (L = NH3, ammine)", "ωB97M-V": 5.86, "PBE0-D3(BJ)": 5.63, "r²SCAN-D4": 5.58, "B2GP-PLYP-D3(BJ)": 5.82, "CCSD(T)": 5.77}], "agreement": {"margin": 0.05, "all methods": {"on_each_member's_sign": {"agree": 5, "disagree": 0}, "on_each_pair's_order": {"agree": 8, "disagree": 0, "too_close_to_tell": 2}}, "PBE0-D3(BJ) against ωB97M-V": {"on_each_member's_sign": {"agree": 5, "disagree": 0}, "on_each_pair's_order": {"agree": 9, "disagree": 0, "too_close_to_tell": 1}, "mean_difference": 0.2, "mean_absolute_difference_as_percent_of_the_mean_size": 4.5, "mean_absolute_difference_in_changes_between_members_as_percent_of_their_mean_size": 39.7}, "r²SCAN-D4 against ωB97M-V": {"on_each_member's_sign": {"agree": 5, "disagree": 0}, "on_each_pair's_order": {"agree": 9, "disagree": 0, "too_close_to_tell": 1}, "mean_difference": 0.322, "mean_absolute_difference_as_percent_of_the_mean_size": 6.7, "mean_absolute_difference_in_changes_between_members_as_percent_of_their_mean_size": 57.8}, "B2GP-PLYP-D3(BJ) against ωB97M-V": {"on_each_member's_sign": {"agree": 5, "disagree": 0}, "on_each_pair's_order": {"agree": 8, "disagree": 0, "too_close_to_tell": 2}, "mean_difference": 0.234, "mean_absolute_difference_as_percent_of_the_mean_size": 3.8, "mean_absolute_difference_in_changes_between_members_as_percent_of_their_mean_size": 30.5}, "CCSD(T) against ωB97M-V": {"on_each_member's_sign": {"agree": 5, "disagree": 0}, "on_each_pair's_order": {"agree": 10, "disagree": 0}, "mean_difference": 0.146, "mean_absolute_difference_as_percent_of_the_mean_size": 2.8, "mean_absolute_difference_in_changes_between_members_as_percent_of_their_mean_size": 23.0}}}, {"quantity": "the adiabatic electron affinity, in eV"}, {"quantity": "the peak of the total cross section for ionisation by electrons, in Å²", "methods_and_checks": ["The binary-encounter-Bethe (BEB) model, on PySCF's Hartree–Fock orbitals with its threshold moved to DFT's ionisation energy, or on G₀W₀'s levels from ωB97X-D3(BJ). Both have core potentials beyond Ne. On 1 measured peak cross section of a transition metal's compound, BEB on Hartree–Fock's levels is off by 0.30 Å² (2.0%), but that is too few to judge."], "members": [{"member": "W(CO)2 (L = CO, carbonyl)", "BEB on Hartree–Fock's levels": 11.6, "BEB on G₀W₀'s levels": 13.7}, {"member": "W(CO)(NO) (L = NO, nitrosyl)", "note": "In the reference determinant of CCSD(T), W(CO)(NO) is a mixture of spins (⟨S²⟩ is 0.97, against 0.75 for a pure doublet), which makes CCSD(T) and B2GP-PLYP-D3(BJ) less sure.", "BEB on Hartree–Fock's levels": 10.9, "BEB on G₀W₀'s levels": 13.6}, {"member": "W(CO)(N2) (L = N2, dinitrogen)", "note": "The methods disagree on the spin of W(CO)(N2): the triplet is lower in B2GP-PLYP-D3(BJ), by up to 0.25 eV. The relaxed W(CO)(N2) is taken as the quintet in every method.", "BEB on Hartree–Fock's levels": 11.4, "BEB on G₀W₀'s levels": 14.0}, {"member": "W(CO)(PH3) (L = PH3, phosphine)", "BEB on Hartree–Fock's levels": 14.3, "BEB on G₀W₀'s levels": 17.2}, {"member": "W(CO)(NH3) (L = NH3, ammine)", "BEB on Hartree–Fock's levels": 12.4, "BEB on G₀W₀'s levels": 15.5}], "agreement": {"BEB on G₀W₀'s levels against BEB on Hartree–Fock's levels": {"on_each_member's_sign": {"agree": 5, "disagree": 0}, "on_each_pair's_order": {"agree": 9, "disagree": 1}, "mean_difference": 2.68, "mean_absolute_difference_as_percent_of_the_mean_size": 22.1, "mean_absolute_difference_in_changes_between_members_as_percent_of_their_mean_size": 29.5}}}, {"quantity": "the mean static electronic polarisability, in Å³", "methods_and_checks": ["ωB97M-V without its VV10 term, in PySCF, with all electrons in x2c-TZVPPall and diffuse functions. The polarisability is the electronic part alone, from the dipole in small static fields. The check that follows covers only the members that are marked as within it. On 16 measured polarisabilities (of hydrides, halides, three metallocenes and OsO4), ωB97M-V is off by a mean of 0.31 Å³ (3.6%), which passes the limit of 6% that was set beforehand, as do its trends."], "members": [{"member": "W(CO)2 (L = CO, carbonyl)", "ωB97M-V": 13.7}, {"member": "W(CO)(NO) (L = NO, nitrosyl)", "note": "In the reference determinant of CCSD(T), W(CO)(NO) is a mixture of spins (⟨S²⟩ is 0.97, against 0.75 for a pure doublet), which makes CCSD(T) and B2GP-PLYP-D3(BJ) less sure.", "ωB97M-V": 14.2}, {"member": "W(CO)(N2) (L = N2, dinitrogen)", "note": "The methods disagree on the spin of W(CO)(N2): the triplet is lower in B2GP-PLYP-D3(BJ), by up to 0.25 eV. The relaxed W(CO)(N2) is taken as the quintet in every method.", "ωB97M-V": 16.4}, {"member": "W(CO)(PH3) (L = PH3, phosphine)", "ωB97M-V": 16.5}, {"member": "W(CO)(NH3) (L = NH3, ammine)", "ωB97M-V": 17.2}]}]}